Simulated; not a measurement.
{"material": "PbZr₀.₂₅Ge₀.₇₅O₃/PbTiO₃ on GdScO₃(001)", "family": "junctions of perovskite oxides", "design": {"substrate": "GdScO3", "face": "001", "first": "PbZr0.25Ge0.75O3", "second": "PbTiO3"}, "junction": "PbZr₀.₂₅Ge₀.₇₅O₃/PbTiO₃ on GdScO₃(001)", "structure": "perovskite", "substrate": "GdScO₃", "face": "(001)", "method": {"program": "dft", "version": "0.2.0 for most permittivities and relaxations of superlattices", "settings": "PAW at 520 eV. Each layer is relaxed in r²SCAN as a strained bulk crystal. Its band edges are those of a dielectric-dependent hybrid, which is PBE0 with its share of exact exchange set once to the inverse of the layer's electronic permittivity in r²SCAN. r²SCAN adds the shifts from a finer k-mesh and from spin–orbit coupling. The potentials at the atoms of an r²SCAN superlattice line up the two layers, whose middles are held while the interfaces relax, and the barriers are the mean of its two interfaces'."}, "check_against_measurements": {"summary": "The barrier for holes was compared with five measured junctions (Schafranek et al., 2011; Treske et al., 2015; Baniecki et al., 2017; Kim et al., 2019; Hoffmann et al., 2026), which are too few for a verdict. Two of the five are photoemission values that their authors think 0.3 and 0.4 eV too small, and two more junctions were left out since laboratories disagree. Its mean error was 0.58 eV in a value, more than the measured values' mean size of 0.34 eV, and 0.43 eV in a change between two junctions, which beats predicting no change (0.73 eV) only through one of the five. Two barriers calculated as 1.1 eV were measured as 0.16 and 0.30 eV, and one calculated as −0.54 eV as 0.15 eV. HSE06, which hadn't been chosen beforehand, did better on the same five, with 0.37 eV in a value and 0.16 eV in a change. The barrier for electrons did worse than predicting no change, with a mean error of 1.2 eV on six junctions, whose values were derived from valence offsets and gaps, or from tunnelling fits that their authors call underestimates (Kim et al., 2017 and 2019; Cho et al., 2021). Alloys and the gaps are unchecked.", "properties": {"barrier for holes": {"bar": "missed, with too few cases, an error in a change of 0.43 eV, against a bar of 0.35 and 0.73 for predicting no change, and an error in a value of 0.58 eV, against a bar of 0.17", "least_change_taken_as_resolved": "0.75 eV"}}, "failed": {"barrier for electrons": "an error in a change of 0.83 eV, against a bar of 0.13 and 0.27 for predicting no change"}}, "warnings": "An alloy is one small ordered cell, the interfaces are undoped, and the atoms don't vibrate. Whether a layer could be grown, or would relax its strain, separate or take another structure, is untested. Each bulk layer keeps a centre of inversion, so a ferroelectric is calculated unpolarised. The superlattice's free planes can polarise. In five junctions with a titanate, barring their moves in the plane changed the r²SCAN line-up by up to 0.05 eV. Relaxed in the DFT code's r²SCAN, eleven alloys' lattice constants lay from 0.1% below to 0.8% above the interpolated ones, so an alloy's strains can be out by that much. Two B cations in equal amounts are in rock-salt order, whose gap may be far from a random alloy's. The layers share an AO plane at one interface and a BO₂ plane at the other, and the barriers are the mean of the two. Those planes leave no charge even where the cations' valences differ, so any electron gas is left out.", "definitions": "The barrier for electrons is the second layer's conduction edge less the first's, and that for holes is the first's valence edge less the second's. Of the four methods, the last is the result, and the only one that the check against measurements speaks of. The substrate only sets the lattice in the plane. Strain is positive under tension, against a lattice that in an alloy is interpolated linearly between calculated ones.", "barriers_from_the_first_layer_into_the_second_eV": {"r²SCAN": {"electrons": -0.475, "holes": -0.117}, "HSE06": {"electrons": -0.301, "holes": -0.22}, "dielectric-dependent hybrid": {"electrons": -0.412, "holes": -0.338}, "that hybrid with spin–orbit coupling": {"electrons": -0.367, "holes": -0.342}}, "calculated_alignment": "straddling (type I)", "layers": [{"material": "PbZr₀.₂₅Ge₀.₇₅O₃", "is_an_ordered_model_of_an_alloy": true, "strains_along_the_cell_vectors_in_the_plane_percent": [1.19, 1.19], "principal_strains_in_the_plane_percent": [1.19, 1.19], "strain_along_the_growth_percent": -0.55, "mean_bonds_A": {"Zr–O": 2.082, "Ge–O": 1.933}, "mean_B_O_B_angles_degrees": {"in the plane": 177.8, "across the plane": 174.6}, "electronic_permittivity_r2scan": 5.91, "share_of_exact_exchange": 0.169, "orbitals_of_the_edges_r2scan": {"valence": {"O 2s": 0.006, "O 2p": 0.681, "Ge 4p": 0.016, "Pb 6s": 0.288, "Pb 6p": 0.007}, "conduction": {"O 2s": 0.122, "O 2p": 0.213, "Zr 5s": 0.022, "Zr 4d": 0.008, "Ge 4s": 0.545, "Pb 6s": 0.01, "Pb 6p": 0.073}}, "gap_eV": {"r²SCAN": 2.41, "HSE06": 3.154, "dielectric-dependent hybrid": 3.205, "that hybrid with spin–orbit coupling": 3.133}, "structure_before_relaxing_A": {"symbols": ["O", "O", "O", "O", "O", "O", "O", "O", "O", "O", "O", "O", "Zr", "Ge", "Ge", "Ge", "Pb", "Pb", "Pb", "Pb"], "cell": [[5.601, 0.0, 0.0], [0.0, 5.601, 0.0], [0.0, 0.0, 7.771531]], "positions": [[1.260225, 1.540275, -0.194305], [4.060725, 1.260225, 0.194305], [1.540275, 4.340775, -0.194305], [4.340775, 4.060725, 0.194305], [0.280026, 0.0, 1.942883], [2.520474, 2.8005, 1.942883], [1.260225, 1.540275, 4.08007], [4.060725, 1.260225, 3.69146], [1.540275, 4.340775, 4.08007], [4.340775, 4.060725, 3.69146], [-0.280026, 0.0, 5.828648], [3.080526, 2.8005, 5.828648], [0.0, 0.0, 0.0], [2.8005, 2.8005, 0.0], [0.0, 0.0, 3.885765], [2.8005, 2.8005, 3.885765], [2.8005, 0.0, 1.942883], [0.0, 2.8005, 1.942883], [2.8005, 0.0, 5.828648], [0.0, 2.8005, 5.828648]]}, "structure_after_relaxing_A": {"symbols": ["O", "O", "O", "O", "O", "O", "O", "O", "O", "O", "O", "O", "Zr", "Ge", "Ge", "Ge", "Pb", "Pb", "Pb", "Pb"], "cell": [[5.601, 0.0, 0.0], [-0.0, 5.601, 0.0], [-0.008747, -0.00915, 7.783835]], "positions": [[1.466545, 1.466338, 7.716311], [4.125621, 1.475195, -0.000923], [1.466632, 4.116655, 7.784758], [4.125708, 4.125512, 0.067524], [0.040304, 0.041249, 2.072156], [2.71347, 2.71101, 2.022165], [1.396166, 1.395278, 3.974839], [4.196849, 1.396041, 3.893029], [1.395404, 4.195809, 3.890807], [4.196087, 4.196572, 3.808996], [5.551949, -0.050399, 5.711679], [2.878783, 2.88084, 5.76167], [-0.0, 0.0, -0.0], [2.8005, 2.8005, -0.0], [-0.004373, -0.004575, 3.891918], [2.796127, 2.795925, 3.891918], [2.814704, 0.044608, 2.037784], [0.043233, 2.815283, 2.037871], [2.777549, -0.053758, 5.746051], [-0.05198, 2.776567, 5.745964]]}}, {"material": "PbTiO₃", "is_an_ordered_model_of_an_alloy": false, "strains_along_the_cell_vectors_in_the_plane_percent": [0.66, 0.66], "principal_strains_in_the_plane_percent": [0.66, 0.66], "strain_along_the_growth_percent": -0.6, "mean_bonds_A": {"Ti–O": 1.975}, "mean_B_O_B_angles_degrees": {"in the plane": 174.3, "across the plane": 172.2}, "electronic_permittivity_r2scan": 7.6, "share_of_exact_exchange": 0.132, "orbitals_of_the_edges_r2scan": {"valence": {"O 2p": 0.737, "Pb 6s": 0.261}, "conduction": {"Ti 3d": 0.998}}, "gap_eV": {"r²SCAN": 1.818, "HSE06": 2.633, "dielectric-dependent hybrid": 2.454, "that hybrid with spin–orbit coupling": 2.424}, "structure_before_relaxing_A": {"symbols": ["O", "O", "O", "O", "O", "O", "O", "O", "O", "O", "O", "O", "Ti", "Ti", "Ti", "Ti", "Pb", "Pb", "Pb", "Pb"], "cell": [[5.601, 0.0, 0.0], [0.0, 5.601, 0.0], [0.0, 0.0, 7.837769]], "positions": [[1.260225, 1.540275, -0.195936], [4.060725, 1.260225, 0.195936], [1.540275, 4.340775, -0.195936], [4.340775, 4.060725, 0.195936], [0.280061, 0.0, 1.959442], [2.520439, 2.8005, 1.959442], [1.260225, 1.540275, 4.114821], [4.060725, 1.260225, 3.722948], [1.540275, 4.340775, 4.114821], [4.340775, 4.060725, 3.722948], [-0.280061, 0.0, 5.878327], [3.080561, 2.8005, 5.878327], [0.0, 0.0, 0.0], [2.8005, 2.8005, 0.0], [0.0, 0.0, 3.918885], [2.8005, 2.8005, 3.918885], [2.8005, 0.0, 1.959442], [0.0, 2.8005, 1.959442], [2.8005, 0.0, 5.878327], [0.0, 2.8005, 5.878327]]}, "structure_after_relaxing_A": {"symbols": ["O", "O", "O", "O", "O", "O", "O", "O", "O", "O", "O", "O", "Ti", "Ti", "Ti", "Ti", "Pb", "Pb", "Pb", "Pb"], "cell": [[5.601, 0.0, 0.0], [0.0, 5.601, 0.0], [0.0, 0.0, 7.821415]], "positions": [[1.39847, 1.402022, 7.722774], [4.19897, 1.398478, 0.09864], [1.40203, 4.202522, 7.722774], [4.20253, 4.198978, 0.09864], [0.133242, 0.000182, 1.955354], [2.667258, 2.800682, 1.955354], [1.39847, 1.402022, 4.009348], [4.19897, 1.398478, 3.812067], [1.40203, 4.202522, 4.009348], [4.20253, 4.198978, 3.812067], [5.467758, -0.000182, 5.866061], [2.933742, 2.800318, 5.866061], [0.0, 0.0, 0.0], [2.8005, 2.8005, 0.0], [0.0, 0.0, 3.910707], [2.8005, 2.8005, 3.910707], [2.810487, -0.000389, 1.955354], [-0.009987, 2.800111, 1.955354], [2.790513, 0.000389, 5.866061], [0.009987, 2.800889, 5.866061]]}}], "superlattice": {"thicknesses_A": {"PbTiO₃": 21.5, "PbZr₀.₂₅Ge₀.₇₅O₃": 25.3}, "atoms_held": [1, 3, 6, 8, 11, 14, 17, 20, 23, 26, 29, 31, 34, 36, 39, 42, 45, 48, 51, 53, 56, 59, 63, 66, 70, 73, 76, 79, 82, 85, 89, 92, 95, 98, 102, 105, 108, 111, 115, 118], "structure_before_relaxing_A": {"symbols": ["O", "O", "O", "O", "O", "O", "O", "O", "O", "O", "O", "O", "O", "O", "O", "O", "O", "O", "O", "O", "O", "O", "O", "O", "O", "O", "O", "O", "O", "O", "O", "O", "O", "Ti", "Ti", "Ti", "Ti", "Ti", "Ti", "Ti", "Ti", "Ti", "Ti", "Ti", "Pb", "Pb", "Pb", "Pb", "Pb", "Pb", "Pb", "Pb", "Pb", "Pb", "Pb", "O", "O", "O", "O", "O", "O", "O", "O", "O", "O", "O", "O", "O", "O", "O", "O", "O", "O", "O", "O", "O", "O", "O", "O", "O", "O", "O", "O", "O", "O", "O", "O", "O", "O", "O", "O", "O", "O", "O", "Zr", "Zr", "Zr", "Ge", "Ge", "Ge", "Ge", "Ge", "Ge", "Ge", "Ge", "Ge", "Ge", "Pb", "Pb", "Pb", "Pb", "Pb", "Pb", "Pb", "Pb", "Pb", "Pb", "Pb", "Pb", "Pb"], "cell": [[5.601, 0.0, 0.0], [0.0, 5.601, 0.0], [-0.028428, -0.029738, 46.806355]], "positions": [[1.370042, 1.372285, 46.707714], [1.39847, 1.402022, 7.722774], [1.39847, 1.402022, 15.544189], [4.19897, 1.398478, 7.920055], [4.19897, 1.398478, 15.74147], [1.373602, 4.172784, 46.707714], [1.40203, 4.202522, 7.722774], [1.40203, 4.202522, 15.544189], [4.20253, 4.198978, 7.920055], [4.20253, 4.198978, 15.74147], [0.133242, 0.000182, 1.955354], [0.133242, 0.000182, 9.776769], [0.133242, 0.000182, 17.598184], [2.667258, 2.800682, 1.955354], [2.667258, 2.800682, 9.776769], [2.667258, 2.800682, 17.598184], [1.39847, 1.402022, 4.009348], [1.39847, 1.402022, 11.830763], [1.39847, 1.402022, 19.652178], [4.19897, 1.398478, 3.812067], [4.19897, 1.398478, 11.633482], [4.19897, 1.398478, 19.454897], [1.40203, 4.202522, 4.009348], [1.40203, 4.202522, 11.830763], [1.40203, 4.202522, 19.652178], [4.20253, 4.198978, 3.812067], [4.20253, 4.198978, 11.633482], [4.20253, 4.198978, 19.454897], [5.467758, -0.000182, 5.866061], [5.467758, -0.000182, 13.687476], [2.933742, 2.800318, 5.866061], [2.933742, 2.800318, 13.687476], [2.933742, 2.800318, 21.508891], [-0.0, -0.0, 0.0], [-0.0, -0.0, 7.821415], [-0.0, -0.0, 15.64283], [2.8005, 2.8005, 7.821415], [2.8005, 2.8005, 15.64283], [-0.0, -0.0, 3.910707], [-0.0, -0.0, 11.732122], [-0.0, -0.0, 19.553537], [2.8005, 2.8005, 3.910707], [2.8005, 2.8005, 11.732122], [2.8005, 2.8005, 19.553537], [2.810487, -0.000389, 1.955354], [2.810487, -0.000389, 9.776769], [2.810487, -0.000389, 17.598184], [5.591013, 2.800111, 1.955354], [5.591013, 2.800111, 9.776769], [-0.009987, 2.800111, 17.598184], [2.790513, 0.000389, 5.866061], [2.790513, 0.000389, 13.687476], [0.009987, 2.800889, 5.866061], [0.009987, 2.800889, 13.687476], [0.009987, 2.800889, 21.508891], [1.473105, 1.4732, 23.387326], [1.464358, 1.46405, 31.171161], [1.455611, 1.4549, 38.954996], [4.123434, 1.472907, 23.453927], [4.114687, 1.463758, 31.237762], [4.10594, 1.454607, 39.021597], [4.097193, 1.445458, 46.805432], [1.473192, 4.123517, 23.455773], [1.464445, 4.114367, 31.239608], [1.455698, 4.105217, 39.023443], [4.123521, 4.123224, 23.522374], [4.114774, 4.114074, 31.306209], [4.106027, 4.104924, 39.090044], [4.125708, 4.125512, 0.067524], [0.038117, 0.038962, 25.527006], [0.02937, 0.029812, 33.310841], [0.020623, 0.020662, 41.094676], [2.711283, 2.708722, 25.477015], [2.702536, 2.699572, 33.26085], [2.693789, 2.690422, 41.044685], [1.393979, 1.39299, 27.429689], [1.385232, 1.383841, 35.213524], [1.376485, 1.37469, 42.997359], [4.194662, 1.393754, 27.347879], [4.185915, 1.384604, 35.131714], [4.177168, 1.375454, 42.915549], [1.393217, 4.193521, 27.345657], [1.38447, 4.184371, 35.129492], [1.375723, 4.175221, 42.913327], [4.1939, 4.194284, 27.263846], [4.185153, 4.185134, 35.047681], [4.176406, 4.175984, 42.831516], [5.558509, 5.557464, 21.382694], [5.549762, 5.548314, 29.166529], [5.541015, 5.539164, 36.950364], [5.532268, 5.530014, 44.734199], [2.876596, 2.878553, 29.21652], [2.867849, 2.869403, 37.000355], [2.859102, 2.860253, 44.78419], [-0.002187, -0.002287, 23.45485], [-0.010934, -0.011437, 31.238685], [-0.019681, -0.020587, 39.02252], [2.798313, 2.798213, 23.45485], [2.789566, 2.789062, 31.238685], [2.780819, 2.779912, 39.02252], [2.8005, 2.8005, -0.0], [-0.00656, -0.006862, 27.346768], [-0.015307, -0.016012, 35.130603], [-0.024054, -0.025162, 42.914438], [2.79394, 2.793637, 27.346768], [2.785193, 2.784487, 35.130603], [2.776446, 2.775337, 42.914438], [2.812517, 0.042321, 25.492634], [2.80377, 0.033171, 33.276469], [2.795023, 0.024021, 41.060304], [0.041046, 2.812996, 25.492721], [0.032299, 2.803846, 33.276556], [0.023552, 2.794696, 41.060391], [2.784109, 5.554104, 21.417066], [2.775362, 5.544954, 29.200901], [2.766615, 5.535804, 36.984736], [2.757868, 5.526655, 44.768571], [5.546833, 2.77428, 29.200814], [5.538086, 2.76513, 36.984649], [5.529339, 2.75598, 44.768484]]}, "structure_after_relaxing_A": {"symbols": ["O", "O", "O", "O", "O", "O", "O", "O", "O", "O", "O", "O", "O", "O", "O", "O", "O", "O", "O", "O", "O", "O", "O", "O", "O", "O", "O", "O", "O", "O", "O", "O", "O", "Ti", "Ti", "Ti", "Ti", "Ti", "Ti", "Ti", "Ti", "Ti", "Ti", "Ti", "Pb", "Pb", "Pb", "Pb", "Pb", "Pb", "Pb", "Pb", "Pb", "Pb", "Pb", "O", "O", "O", "O", "O", "O", "O", "O", "O", "O", "O", "O", "O", "O", "O", "O", "O", "O", "O", "O", "O", "O", "O", "O", "O", "O", "O", "O", "O", "O", "O", "O", "O", "O", "O", "O", "O", "O", "O", "Zr", "Zr", "Zr", "Ge", "Ge", "Ge", "Ge", "Ge", "Ge", "Ge", "Ge", "Ge", "Ge", "Pb", "Pb", "Pb", "Pb", "Pb", "Pb", "Pb", "Pb", "Pb", "Pb", "Pb", "Pb", "Pb"], "cell": [[5.601, 0.0, 0.0], [0.0, 5.601, 0.0], [-0.028428, -0.029738, 46.806355]], "positions": [[1.282526, 1.409672, 46.759865], [1.39847, 1.402022, 7.722774], [1.468551, 1.391833, 15.565319], [4.19897, 1.398478, 7.920055], [4.269492, 1.411186, 15.697348], [1.359001, 4.144722, 46.787667], [1.40203, 4.202522, 7.722774], [1.470071, 4.212805, 15.558506], [4.20253, 4.198978, 7.920055], [4.268018, 4.190255, 15.683077], [-0.059224, 0.044355, 1.90458], [0.133242, 0.000182, 9.776769], [0.15222, -0.010416, 17.579711], [2.658363, 2.809122, 1.868003], [2.667258, 2.800682, 9.776769], [2.862122, 2.819336, 17.589885], [1.30596, 1.432039, 3.928396], [1.39847, 1.402022, 11.830763], [1.486837, 1.377675, 19.538996], [4.117074, 1.404273, 3.841855], [4.19897, 1.398478, 11.633482], [4.284853, 1.420362, 19.499916], [1.324213, 4.203642, 3.936555], [1.40203, 4.202522, 11.830763], [1.483321, 4.215905, 19.565221], [4.123815, 4.231811, 3.84302], [4.20253, 4.198978, 11.633482], [4.276863, 4.181688, 19.528696], [5.446407, 0.016713, 5.849086], [5.467758, -0.000182, 13.687476], [2.809461, 2.808269, 5.837316], [2.933742, 2.800318, 13.687476], [2.906465, 2.766762, 21.520857], [0.138088, -0.078772, -0.014092], [0.0, 0.0, 7.821415], [-0.123487, -0.009972, 15.62642], [2.8005, 2.8005, 7.821415], [2.693986, 2.792973, 15.631188], [0.123282, -0.018408, 3.902634], [0.0, 0.0, 11.732122], [-0.1344, -0.015837, 19.507834], [2.938877, 2.810951, 3.871042], [2.8005, 2.8005, 11.732122], [2.656575, 2.786377, 19.559912], [3.051199, 0.034167, 1.861353], [2.810487, -0.000389, 9.776769], [2.570309, -0.02967, 17.588588], [5.80136, 2.701538, 1.905371], [5.591013, 2.800111, 9.776769], [-0.256385, 2.774901, 17.58189], [2.954042, 0.000722, 5.830018], [2.790513, 0.000389, 13.687476], [0.199773, 2.778595, 5.851608], [0.009987, 2.800889, 13.687476], [-0.224949, 2.758205, 21.478279], [1.523219, 1.421087, 23.488843], [1.464358, 1.46405, 31.171161], [1.425134, 1.488094, 39.008864], [4.166555, 1.493222, 23.5089], [4.114687, 1.463758, 31.237762], [4.072488, 1.436849, 39.054771], [4.029414, 1.413118, 46.77816], [1.490093, 4.128796, 23.426822], [1.464445, 4.114367, 31.239608], [1.454827, 4.114871, 39.001563], [4.143479, 4.097255, 23.484718], [4.114774, 4.114074, 31.306209], [4.106617, 4.106206, 39.03707], [4.120046, 4.237538, 0.025196], [0.094594, -0.024479, 25.561502], [0.02937, 0.029812, 33.310841], [-0.091361, -0.023857, 41.132703], [2.888268, 2.741277, 25.510444], [2.702536, 2.699572, 33.26085], [2.646491, 2.741396, 41.071978], [1.519171, 1.421823, 27.391046], [1.385232, 1.383841, 35.213524], [1.206195, 1.293195, 42.970857], [4.309529, 1.329239, 27.351385], [4.185915, 1.384604, 35.131714], [3.994976, 1.492271, 42.966176], [1.434926, 4.259637, 27.392436], [1.38447, 4.184371, 35.129492], [1.328653, 4.05138, 42.944429], [4.249592, 4.1074, 27.348869], [4.185153, 4.185134, 35.047681], [4.131996, 4.30856, 42.942642], [5.684589, 5.632944, 21.439391], [5.635306, 5.566968, 29.17977], [5.541015, 5.539164, 36.950364], [5.469149, 5.571278, 44.812587], [2.926906, 2.762645, 29.226103], [2.867849, 2.869403, 37.000355], [2.646819, 2.787425, 44.858785], [-0.042297, -0.037061, 23.496691], [-0.010934, -0.011437, 31.238685], [-0.013852, -0.05507, 39.043101], [2.765426, 2.800825, 23.446989], [2.789566, 2.789062, 31.238685], [2.791955, 2.803928, 39.003762], [2.878724, 2.862048, -0.018247], [-0.08979, -0.069705, 27.368496], [-0.015307, -0.016012, 35.130603], [0.104132, -0.154942, 42.97232], [2.66632, 2.900907, 27.369335], [2.785193, 2.784487, 35.130603], [2.90619, 2.948674, 42.944385], [2.661116, 0.179345, 25.529504], [2.80377, 0.033171, 33.276469], [2.926207, 0.216, 41.097451], [-0.239147, 2.757759, 25.52262], [0.032299, 2.803846, 33.276556], [0.198798, 2.696971, 41.072173], [2.593012, 5.583718, 21.494214], [2.682065, 5.748539, 29.220492], [2.766615, 5.535804, 36.984736], [2.98858, 5.760727, 44.855673], [5.403005, 2.776229, 29.221542], [5.538086, 2.76513, 36.984649], [5.767024, 2.620462, 44.818195]]}}, "run_times": ["r²SCAN relaxation of a strained layer in the DFT code, 4 runs (20 atoms): 23 to 79 s each on 16 vCPUs (AMD EPYC).", "r²SCAN bands and permittivity of a strained layer in the DFT code, 2 runs (20 atoms): 86 to 238 s each on 16 vCPUs (AMD EPYC).", "r²SCAN, HSE06, dielectric-dependent hybrid and spin–orbit levels of a strained layer in the DFT code, 2 runs (20 atoms): 106 to 262 s each on 16 vCPUs (AMD EPYC, Intel Xeon).", "r²SCAN relaxation of the superlattice (120 atoms): 334 s on 16 vCPUs (AMD EPYC)."]}